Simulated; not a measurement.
{"formula": "Cs4PaO2(CO3)3", "space_group": "C2/c", "property": "electric field gradients and quadrupole couplings", "method": {"name": "r²SCAN", "program": "dft", "known_error": "In our tests on 74 crystals, none a known magnet or with a U, 83 quadrupole couplings lay typically 10% from the measured ones, but small ones can be far off, and in four salts with nearly degenerate d orbitals Fe's Mössbauer splittings were mostly 1.6 to 3 times too large."}, "notes": ["The gradients are for atoms at rest. Vzz is the tensor's principal value of largest size. A coupling is the size of eQVzz/h, for the isotope's tabulated quadrupole moment Q (Stone, IAEA, INDC(NDS)-0833, 2021). A site's number counts its element's sites in the structure's order.", "Spin–orbit coupling is left out, which can move the gradients at and beside Pa. In our tests it moved some heavy elements' by next to nothing, and Bi's in Bi₂Se₃ by over half.", "The gradients are those of the magnetic state, whose order, uneven filling of the orbitals or slight distortion can give a site a gradient or an asymmetry that the structure's symmetry forbids. Where it makes a site's atoms differ, the largest is given. An NQR line leaves out the hyperfine field of that order, which would split it.", "The remaining notes are on the crystal's structure and ground state.", "Few compounds of Pa have been made, so a missing competing phase is likelier than usual.", "The ground state's two gaps alone don't show whether spin–orbit coupling has inverted the bands.", "By the formula's charges, its anions' p bands have holes, which r²SCAN tends to spread too far. A real crystal would probably trap those, on single anions or between two, and so have a wider gap.", "r²SCAN can choose the wrong magnetic order, or give one to a crystal that really has none."], "caution": "Some of these results are doubtful; see the notes after them.", "structure": {"cell": {"a": 11.601, "b": 9.648, "c": 13.065, "beta": 93.9}, "sites": [["Cs", "8f", 0.1084, 0.1732, 0.041], ["Cs", "8f", 0.1857, 0.3319, 0.3469], ["Pa", "4e", 0, 0.6866, 0.25], ["C", "4e", 0, 0.9871, 0.25], ["C", "8f", 0.1161, 0.4614, 0.5938], ["O", "4e", 0, 0.1173, 0.25], ["O", "8f", 0.0375, 0.086, 0.6749], ["O", "8f", 0.0627, 0.4719, 0.1631], ["O", "8f", 0.0885, 0.3301, 0.5844], ["O", "8f", 0.1498, 0.315, 0.8198], ["O", "8f", 0.1908, 0.484, 0.0418]], "relaxed_in": "r²SCAN", "starting_structure": "a guess, made by putting other elements into another crystal's structure, and relaxing or resizing it with learned potentials"}, "values": {"sites": {"Cs1": {"Vzz_1e21_V_per_m2": 5.94, "asymmetry": 0.88, "isotope": "133Cs", "quadrupole_coupling_size_MHz": 0.493, "highest_NQR_line_MHz": 0.097}, "Cs2": {"Vzz_1e21_V_per_m2": 8.46, "asymmetry": 0.52, "isotope": "133Cs", "quadrupole_coupling_size_MHz": 0.702, "highest_NQR_line_MHz": 0.146}, "Pa": {"Vzz_1e21_V_per_m2": null}, "C1": {"Vzz_1e21_V_per_m2": 2.98, "asymmetry": 0.29}, "C2": {"Vzz_1e21_V_per_m2": 2.91, "asymmetry": 0.31}, "O1": {"Vzz_1e21_V_per_m2": -12.6, "asymmetry": 0.67, "Vzz_axis": "at 90° to its shortest bond (to C)", "isotope": "17O", "quadrupole_coupling_size_MHz": 7.78, "highest_NQR_line_MHz": 2.17}, "O2": {"Vzz_1e21_V_per_m2": 10.6, "asymmetry": 0.66, "Vzz_axis": "towards a neighbouring C", "isotope": "17O", "quadrupole_coupling_size_MHz": 6.59, "highest_NQR_line_MHz": 1.84}, "O3": {"Vzz_1e21_V_per_m2": 10.7, "asymmetry": 0.74, "Vzz_axis": "towards a neighbouring C", "isotope": "17O", "quadrupole_coupling_size_MHz": 6.6, "highest_NQR_line_MHz": 1.82}, "O4": {"Vzz_1e21_V_per_m2": 10.4, "asymmetry": 0.59, "Vzz_axis": "towards a neighbouring C", "isotope": "17O", "quadrupole_coupling_size_MHz": 6.46, "highest_NQR_line_MHz": 1.83}, "O5": {"Vzz_1e21_V_per_m2": 8.28, "asymmetry": 0.01, "Vzz_axis": "towards a neighbouring Pa", "isotope": "17O", "quadrupole_coupling_size_MHz": 5.12, "highest_NQR_line_MHz": 1.54}, "O6": {"Vzz_1e21_V_per_m2": -11.6, "asymmetry": 0.74, "Vzz_axis": "at 90° to its shortest bond (to C)", "isotope": "17O", "quadrupole_coupling_size_MHz": 7.19, "highest_NQR_line_MHz": 1.99}}}, "ground_state": {"method": "r²SCAN", "program": "dft", "energy_above_hull_meV_per_atom": 0, "magnetic_order": "ferromagnetic", "kind_of_order_is_decided_in_this_method": false}, "notes_on_the_results": {"notes": ["In 10²¹ V/m², Vzz comes out as +128 (asymmetry 0.01) at Pa. That isn't given as a value, since the f shell may be partly filled, and this calculation can't be relied on for which of its orbitals are filled.", "By Löwdin's projections, O1's p orbital along the axis of Vzz holds 1.79 electrons, and the two across it 1.51 each on average; O3's p orbital along the axis of Vzz holds 1.42 electrons, and the two across it 1.69 each on average; O6's p orbital along the axis of Vzz holds 1.77 electrons, and the two across it 1.51 each on average. These counts move charge from anions to cations, so they compare only between sites with like neighbours, and to about 0.03 electron. In our tests such counts followed large changes of a gradient, but not always those of about 10%.", "Where the asymmetry is near 1, Vzz's sign and axis say little.", "The remaining notes are on the crystal's structure and ground state.", "The magnetic order is undecided, since the lowest states are too close to rank with confidence. The spins lie 7.5 Å or more apart and hardly couple, so they would be paramagnetic at all but the lowest temperatures."]}, "run_times": {"this_property": ["r²SCAN single point with electric field gradients (38 atoms, 64 k-points, spin-polarised): 1.9 min on 16 vCPUs (Intel Xeon).", "r²SCAN single point (38 atoms, 64 k-points, spin-polarised): 2.8 min on 16 vCPUs (Intel Xeon).", "Together these used 75 vCPU-minutes."]}}